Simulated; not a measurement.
{"formula": "SrGa2O4", "space_group": "P2_1/c", "property": "surface energy and band edges", "of": {"face": "(0 0 1)", "termination": "3 O, with O at 0.30 Å beneath it as cut"}, "method": {"name": "r²SCAN on a slab, with HSE06 for the band edges that are marked so", "program": "dft", "known_error": "In our tests on ten faces, ionisation energies were on average 0.4 eV off in HSE06 and 0.8 in r²SCAN, and up to 1.1 and 1.7 too low (MgO), and seven faces' affinities 0.3 and 0.4 eV off on average, and up to 0.9 and 1.2; the surface energy is untested."}, "notes": ["The cut parts groups that share a corner in the crystal, and leaves the bridging O on only one of them. Such a face may bond again in a way that wasn't found, and lie much lower.", "The band edges are the crystal's own, and leave out the face's states in the gap.", "The slab is bare and stoichiometric. A learned potential (PET-OMat) chose its cut and starting positions, from which r²SCAN relaxed it, with its middle held. A reconstruction may have been missed.", "The remaining notes are on the crystal's structure and ground state.", "The gap in r²SCAN is typically 20 to 30% too narrow, by our tests."], "caution": "Some of these results are doubtful; see the notes after them.", "structure": {"cell": {"a": 8.387, "b": 8.99, "c": 10.687, "beta": 93.98}, "sites": [["Sr", "4e", 0.0041, 0.2119, 0.3692], ["Sr", "4e", 0.4639, 0.7374, 0.151], ["Ga", "4e", 0.1777, 0.0559, 0.1402], ["Ga", "4e", 0.2201, 0.5645, 0.3697], ["Ga", "4e", 0.2945, 0.1078, 0.6206], ["Ga", "4e", 0.3043, 0.5948, 0.8901], ["O", "4e", 0.0212, 0.0114, 0.8203], ["O", "4e", 0.1524, 0.2439, 0.076], ["O", "4e", 0.2173, 0.5647, 0.0419], ["O", "4e", 0.2261, 0.7495, 0.2926], ["O", "4e", 0.2594, 0.5859, 0.5395], ["O", "4e", 0.2829, 0.0792, 0.2983], ["O", "4e", 0.3516, 0.0585, 0.7859], ["O", "4e", 0.4903, 0.161, 0.5669]], "relaxed_in": "r²SCAN", "starting_structure": "a calculated one from the Materials Project", "slab": {"atoms": 112, "thickness_A": 21.3, "surface_cell": {"a": 8.39, "b": 8.99, "gamma": 90.0}}}, "values": {"surface_energy_J_per_m2": 1.39, "ionisation_energy_eV": 6.73, "electron_affinity_eV": 2.88, "ionisation_energy_hse06_eV": 7.49, "electron_affinity_hse06_eV": 2.55, "gap_at_face_eV": 2.69, "filled_surface_states_above_valence_top_eV": 0.98, "empty_surface_states_below_conduction_bottom_eV": 0.17, "tensile_surface_stress_averaged_over_directions_N_per_m": -1.3, "outer_atoms_move_out_from_slab_middle_A": {"O": {"least": -0.36, "greatest": 0.0}}}, "ground_state": {"method": "r²SCAN", "program": "dft", "energy_above_hull_meV_per_atom": 0, "magnetic_order": "none"}, "notes_on_the_results": {"notes": ["The surface stress isn't converged with thickness: a thinner slab gives -0.9 N/m.", "The cut breaks 10.6 Sr–O (2.52 to 3.15 Å) and 5.3 Ga–O (1.85 to 1.86 Å) bonds per nm², besides 2.7 Sr–O (3.20 Å) contacts, for the two new faces together."]}, "run_times": {"this_property": ["The learned potential PET-OMat, first guess at the structure, which DFT may not use (56 atoms): 17 s on 4 vCPUs (Intel Xeon).", "The learned potential PET-OMat, screening and relaxations of candidate slabs, 4 runs: from 2.9 min (at most 128 atoms, 1 face) to 22 min (at most 200 atoms, 4 faces) on 16 vCPUs, summing to 47 min.", "r²SCAN relaxation in a fixed cell, 2 runs (112 atoms, 4 k-points, cell with vacuum): 77 s (7 steps) and 2.1 min (8 steps) on 16 vCPUs (AMD EPYC).", "r²SCAN single point, 2 runs: 8 s (56 atoms, 18 k-points) and 76 s (112 atoms, 6 k-points, cell with vacuum) on 16 vCPUs.", "r²SCAN single point (56 atoms, 18 k-points): 25 s on 4 vCPUs (AMD EPYC 9R45).", "r²SCAN single point (112 atoms, 6 k-points, cell with vacuum): 4 s on one H100 GPU.", "r²SCAN relaxation in a fixed cell, 6 runs (4 k-points, cell with vacuum): from 30 s (56 atoms, 6 steps) to 3.5 min (168 atoms, 9 steps) on 16 vCPUs (AMD EPYC), summing to 11 min.", "r²SCAN single point, 11 runs: from 16 s (56 atoms, 3×3×3 k-mesh) to 2.1 min (168 atoms, 6 k-points, cell with vacuum) on 16 vCPUs (AMD EPYC), summing to 11 min.", "r²SCAN single point with band energies, 5 runs: from 11 s (56 atoms, 12 k-points, bands at 1 k-point) to 6.7 min (168 atoms, 6 k-points, bands at 17 k-points, cell with vacuum) on 16 vCPUs (AMD EPYC), summing to 18 min.", "r²SCAN single point with band energies (56 atoms, 8 k-points, bands at 1 k-point): 23 s on 4 vCPUs (AMD EPYC).", "HSE06 single point (56 atoms, 8 k-points): 32 s on 32 vCPUs (AMD EPYC).", "HSE06 single point, 3 runs (4 k-points, cell with vacuum): from 69 s (56 atoms) to 4.2 min (112 atoms) on 16 vCPUs (AMD EPYC), summing to 9.2 min.", "Together these used 27 vCPU-hours and 4 s of an H100.", "These runs were for 4 cuts of its faces together."]}}